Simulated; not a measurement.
{"material": "amorphous P₀.₈Y₀.₂O₂.₃ on 3C-SiC", "family": "amorphous insulators on silicon, germanium and other cubic channels", "design": {"channel": "3C-SiC", "host": "P", "guest": "Y", "share": 0.2, "nitrogen": 0}, "what": "one periodic stack of amorphous P₀.₈Y₀.₂O₂.₃ and 3C-SiC(001), with two interfaces", "formula": "Y5C60O80P21Si70", "method": "A stack is periodic, with two abrupt interfaces on 3C-SiC(001), and has no native oxide, interlayer, hydrogen or fixed charge. Both of the channel's faces end in Si. The insulator has just enough extra anions to take the electrons of the faces' cut bonds. The insulator was melted and quenched between the faces by the learned potential PET-MAD, with every mass set to 25 u, under restraints that keep the channel whole, its back bonds free of anions, the anions apart and the film unpolarised. Then r²SCAN relaxed it for up to about eight steps at one k-point, with the channel's inner planes held, and lined up the two sides by the potentials at their atoms. The insulator's edges are medians over 6 cells of the glass alone, which PET-MAD quenched and r²SCAN relaxed. They are from PBE0 with 1/ε∞ of exact exchange, in one snapshot of PET-MAD's zero-point and 300 K vibrations. The channel's edges are HSE06's at r²SCAN's lattice, with the valence edge raised as spin–orbit coupling raises r²SCAN's. The code is our DFT code, but for the channel's lattice and spin–orbit shift and the glass's ε∞, which are VASP's.", "check_against_measurements": {"summary": "This method failed its check, against internal photoemission from one group on 12 channels and photoemission from seven groups on silicon. Between channels, a change in the insulator's conduction edge over the channel's valence edge was 0.68 eV off (root mean square), where 0.5 was allowed and predicting no change gives 0.70. A change of insulator was 0.69 eV off for electrons, against 0.64, and 0.87 for holes, against 0.92. Without silica, both were about twice as far off as predicting no change. Against internal photoemission, the conduction edges of insulators other than silica lay 0.5 eV too low on silicon, on average, and 0.5 eV too high on germanium. Barriers for holes were 0.7 eV too high on average, and Al₂O₃'s and HfO₂'s on silicon 0.9 to 2.3 eV too high. Nine of the alloy channels weren't compared, SiGe among them. The channel's gap, which the barrier for electrons subtracts, is unchecked, as are the density, the permittivity and the bonds.", "properties": {}}, "caveats": ["The potential feels no long-range field, and it sets where the ions near the interface end up, and so the interface's dipole. Melting eight pairs again in r²SCAN moved their mean barriers by up to 0.7 eV, and the standard errors leave that out.", "A stack has a gap if r²SCAN gives it over 0.3 eV at its one k-point. The others are averaged in, and the mean is unsound if they are the majority.", "By our own rule, a cell is partly crystallised if its cations' strongest Bragg peak is over half a perfect crystal's. Glassy ones have 0.15 to 0.4 of it, and some lie between.", "The hybrid's gaps of these glasses can miss those of real films by about 2 eV either way. Silica's is 9.9 eV against a measured 8.9 (Afanas'ev and Stesmans, 2000)."], "this_stack": {"electron_barrier_ev": 4.41, "hole_barrier_ev": 2.643, "r2scan_gap_at_one_k_point_ev": 2.323}, "mean_of_all_stacks": {"electron_barrier_ev": 3.968, "hole_barrier_ev": 3.085, "percent_with_a_gap": 80.0}, "partly_crystallised": false, "strongest_bragg_peak_of_the_cations": 0.331, "mean_atom_of_the_channel_faces": {"bonds_to_insulator_anions": 2.0, "bonds_to_insulator_cations": 0.0, "bonds_along_the_face": 0.0, "share_with_under_four_bonds": 0.0}, "largest_force_left_ev_angstrom": 0.06, "quench_ps": 14.1, "structure_from_learned_potential": {"lattice_angstrom": [[8.708, 4.354, 0.0], [-4.354, 8.708, 0.0], [0.0, 0.0, 32.156]], "sites_fractional": [["Si", 0.9908, 0.9971, 0.4024], ["Si", 0.2787, 0.0905, 0.407], ["Si", 0.2032, 0.4006, 0.4045], ["Si", 0.4949, 0.4996, 0.405], ["Si", 0.4211, 0.8166, 0.4085], ["Si", 0.707, 0.9043, 0.4036], ["Si", 0.6323, 0.2234, 0.4085], ["Si", 0.9174, 0.3046, 0.4026], ["Si", 0.7808, 0.595, 0.4024], ["Si", 0.0635, 0.6783, 0.4067], ["C", 0.2537, 0.2472, 0.3733], ["C", 0.3503, 0.951, 0.3731], ["C", 0.4443, 0.6561, 0.3748], ["C", 0.5538, 0.3526, 0.3721], ["C", 0.6501, 0.0598, 0.3744], ["C", 0.7451, 0.7509, 0.3704], ["C", 0.8494, 0.4501, 0.3703], ["C", 0.9526, 0.1502, 0.3698], ["C", 0.0475, 0.8402, 0.3736], ["C", 0.1448, 0.5485, 0.372], ["Si", 0.1029, 0.1995, 0.3376], ["Si", 0.1998, 0.8957, 0.3392], ["Si", 0.2968, 0.6032, 0.3393], ["Si", 0.4031, 0.298, 0.339], ["Si", 0.5003, 0.0046, 0.3393], ["Si", 0.5955, 0.7011, 0.338], ["Si", 0.7004, 0.4, 0.3372], ["Si", 0.7999, 0.1027, 0.3379], ["Si", 0.8976, 0.7972, 0.3377], ["Si", 0.9982, 0.4996, 0.3371], ["C", 0.15, 0.05, 0.3047], ["C", 0.45, 0.15, 0.3047], ["C", 0.35, 0.45, 0.3047], ["C", 0.65, 0.55, 0.3047], ["C", 0.55, 0.85, 0.3047], ["C", 0.85, 0.95, 0.3047], ["C", 0.75, 0.25, 0.3047], ["C", 0.05, 0.35, 0.3047], ["C", 0.95, 0.65, 0.3047], ["C", 0.25, 0.75, 0.3047], ["Si", 0.0, 0.0, 0.2708], ["Si", 0.3, 0.1, 0.2708], ["Si", 0.2, 0.4, 0.2708], ["Si", 0.5, 0.5, 0.2708], ["Si", 0.4, 0.8, 0.2708], ["Si", 0.7, 0.9, 0.2708], ["Si", 0.6, 0.2, 0.2708], ["Si", 0.9, 0.3, 0.2708], ["Si", 0.8, 0.6, 0.2708], ["Si", 0.1, 0.7, 0.2708], ["C", 0.25, 0.25, 0.237], ["C", 0.35, 0.95, 0.237], ["C", 0.45, 0.65, 0.237], ["C", 0.55, 0.35, 0.237], ["C", 0.65, 0.05, 0.237], ["C", 0.75, 0.75, 0.237], ["C", 0.85, 0.45, 0.237], ["C", 0.95, 0.15, 0.237], ["C", 0.05, 0.85, 0.237], ["C", 0.15, 0.55, 0.237], ["Si", 0.1, 0.2, 0.2031], ["Si", 0.2, 0.9, 0.2031], ["Si", 0.3, 0.6, 0.2031], ["Si", 0.4, 0.3, 0.2031], ["Si", 0.5, 1.0, 0.2031], ["Si", 0.6, 0.7, 0.2031], ["Si", 0.7, 0.4, 0.2031], ["Si", 0.8, 0.1, 0.2031], ["Si", 0.9, 0.8, 0.2031], ["Si", 1.0, 0.5, 0.2031], ["C", 0.15, 0.05, 0.1693], ["C", 0.45, 0.15, 0.1693], ["C", 0.35, 0.45, 0.1693], ["C", 0.65, 0.55, 0.1693], ["C", 0.55, 0.85, 0.1693], ["C", 0.85, 0.95, 0.1693], ["C", 0.75, 0.25, 0.1693], ["C", 0.05, 0.35, 0.1693], ["C", 0.95, 0.65, 0.1693], ["C", 0.25, 0.75, 0.1693], ["Si", 0.0, 0.0, 0.1354], ["Si", 0.3, 0.1, 0.1354], ["Si", 0.2, 0.4, 0.1354], ["Si", 0.5, 0.5, 0.1354], ["Si", 0.4, 0.8, 0.1354], ["Si", 0.7, 0.9, 0.1354], ["Si", 0.6, 0.2, 0.1354], ["Si", 0.9, 0.3, 0.1354], ["Si", 0.8, 0.6, 0.1354], ["Si", 0.1, 0.7, 0.1354], ["C", 0.25, 0.25, 0.1016], ["C", 0.35, 0.95, 0.1016], ["C", 0.45, 0.65, 0.1016], ["C", 0.55, 0.35, 0.1016], ["C", 0.65, 0.05, 0.1016], ["C", 0.75, 0.75, 0.1016], ["C", 0.85, 0.45, 0.1016], ["C", 0.95, 0.15, 0.1016], ["C", 0.05, 0.85, 0.1016], ["C", 0.15, 0.55, 0.1016], ["Si", 0.0949, 0.2003, 0.0669], ["Si", 0.1999, 0.8999, 0.0669], ["Si", 0.3048, 0.5998, 0.0668], ["Si", 0.4004, 0.2994, 0.0687], ["Si", 0.4992, 0.0006, 0.0684], ["Si", 0.5946, 0.7003, 0.0668], ["Si", 0.699, 0.4009, 0.0672], ["Si", 0.8048, 0.1003, 0.0667], ["Si", 0.9007, 0.8004, 0.0683], ["Si", 0.9993, 0.5014, 0.0688], ["C", 0.142, 0.0505, 0.0317], ["C", 0.4497, 0.1505, 0.0354], ["C", 0.352, 0.4457, 0.034], ["C", 0.6419, 0.5507, 0.0319], ["C", 0.5462, 0.8533, 0.0337], ["C", 0.8534, 0.9481, 0.0327], ["C", 0.7559, 0.2508, 0.0323], ["C", 0.0471, 0.3545, 0.034], ["C", 0.9493, 0.6503, 0.0354], ["C", 0.2571, 0.7494, 0.0318], ["Si", 0.005, 0.9665, 0.9961], ["Si", 0.2949, 0.1147, 0.0022], ["Si", 0.1998, 0.4003, 0.0015], ["Si", 0.5021, 0.4674, 0.9974], ["Si", 0.3957, 0.8332, 0.9968], ["Si", 0.6984, 0.8995, 0.0015], ["Si", 0.6042, 0.1871, 0.0019], ["Si", 0.8939, 0.336, 0.9991], ["Si", 0.7939, 0.6149, 0.002], ["Si", 0.1046, 0.6849, 0.0023], ["O", 0.0603, 0.8206, 0.9763], ["O", 0.7694, 0.1578, 0.9105], ["P", 0.3437, 0.6474, 0.7455], ["O", 0.8209, 0.3045, 0.5544], ["O", 0.5293, 0.7038, 0.628], ["O", 0.7564, 0.5865, 0.6336], ["O", 0.6486, 0.0429, 0.9783], ["O", 0.3027, 0.4147, 0.8158], ["Y", 0.1991, 0.5983, 0.8459], ["O", 0.5656, 0.0612, 0.5016], ["O", 0.2891, 0.7719, 0.592], ["O", 0.7706, 0.746, 0.8133], ["O", 0.4993, 0.7037, 0.7321], ["O", 0.502, 0.7868, 0.5434], ["O", 0.3373, 0.2054, 0.7728], ["O", 0.1349, 0.9858, 0.6637], ["O", 0.0597, 0.9778, 0.5639], ["O", 0.1539, 0.2091, 0.828], ["O", 0.1239, 0.4961, 0.6514], ["O", 0.9521, 0.584, 0.7812], ["O", 0.1484, 0.5426, 0.9773], ["O", 0.6715, 0.2402, 0.7589], ["O", 0.8405, 0.4782, 0.9766], ["O", 0.7723, 0.7514, 0.5736], ["P", 0.8577, 0.6608, 0.6003], ["O", 0.0893, 0.2386, 0.6725], ["O", 0.9257, 0.3473, 0.6244], ["O", 0.3091, 0.6807, 0.7889], ["O", 0.4305, 0.5316, 0.9565], ["O", 0.9255, 0.4103, 0.6977], ["Y", 0.2136, 0.1664, 0.5533], ["O", 0.9179, 0.5419, 0.5732], ["O", 0.4129, 0.4912, 0.7401], ["P", 0.0318, 0.2804, 0.8544], ["O", 0.3111, 0.1502, 0.6971], ["O", 0.799, 0.0159, 0.6245], ["O", 0.0844, 0.8679, 0.4884], ["O", 0.1305, 0.0446, 0.4255], ["O", 0.5456, 0.4589, 0.6024], ["P", 0.0045, 0.9929, 0.5206], ["O", 0.2672, 0.1615, 0.6207], ["O", 0.1204, 0.3472, 0.7624], ["O", 0.0806, 0.4157, 0.871], ["O", 0.0581, 0.3531, 0.4278], ["O", 0.9565, 0.8473, 0.766], ["P", 0.5583, 0.5515, 0.7266], ["O", 0.0294, 0.7418, 0.8357], ["P", 0.9094, 0.1533, 0.9256], ["O", 0.3199, 0.6566, 0.8986], ["O", 0.85, 0.9505, 0.4271], ["O", 0.1511, 0.6594, 0.4507], ["O", 0.5672, 0.5153, 0.679], ["O", 0.9576, 0.0235, 0.95], ["P", 0.3351, 0.0826, 0.741], ["O", 0.6489, 0.8683, 0.6731], ["O", 0.9059, 0.2869, 0.8279], ["O", 0.2696, 0.7137, 0.518], ["O", 0.3782, 0.2443, 0.5109], ["P", 0.9144, 0.7161, 0.8045], ["O", 0.5476, 0.2563, 0.4515], ["O", 0.348, 0.4512, 0.4278], ["O", 0.248, 0.2567, 0.9772], ["O", 0.3388, 0.9787, 0.9764], ["O", 0.9654, 0.7289, 0.6262], ["P", 0.2254, 0.3052, 0.7937], ["O", 0.3171, 0.9625, 0.5376], ["P", 0.7615, 0.9844, 0.6674], ["O", 0.2415, 0.6707, 0.7122], ["O", 0.9498, 0.1113, 0.7511], ["P", 0.1976, 0.1253, 0.6605], ["P", 0.5969, 0.558, 0.632], ["O", 0.6834, 0.514, 0.7487], ["Y", 0.6707, 0.9432, 0.5533], ["O", 0.5701, 0.8557, 0.4293], ["P", 0.3533, 0.8192, 0.5517], ["P", 0.5122, 0.8573, 0.6441], ["Y", 0.8826, 0.3764, 0.7635], ["P", 0.0231, 0.3874, 0.6624], ["O", 0.3861, 0.8652, 0.6694], ["O", 0.4576, 0.7741, 0.9538], ["O", 0.2547, 0.963, 0.7515], ["O", 0.5589, 0.3237, 0.9764], ["O", 0.9557, 0.2658, 0.9573], ["O", 0.4975, 0.0498, 0.7394], ["O", 0.5315, 0.9576, 0.6097], ["O", 0.9156, 0.6416, 0.4286], ["O", 0.373, 0.0906, 0.4484], ["P", 0.4556, 0.6481, 0.9222], ["P", 0.6466, 0.1061, 0.7398], ["O", 0.323, 0.8296, 0.4509], ["O", 0.7494, 0.7574, 0.9774], ["P", 0.4672, 0.161, 0.4827], ["O", 0.8563, 0.9576, 0.514], ["O", 0.0594, 0.1226, 0.5013], ["Y", 0.1755, 0.7566, 0.6507], ["O", 0.7286, 0.9803, 0.7581], ["O", 0.6406, 0.5488, 0.4284], ["O", 0.0816, 0.3491, 0.5624], ["O", 0.0227, 0.1681, 0.8901], ["P", 0.8925, 0.9724, 0.747], ["O", 0.7833, 0.2578, 0.4287], ["P", 0.2057, 0.775, 0.479], ["O", 0.6932, 0.1116, 0.6917], ["O", 0.5839, 0.6345, 0.8993], ["O", 0.8777, 0.9333, 0.6973], ["P", 0.9348, 0.374, 0.575]]}, "structure_after_r2scan": {"lattice_angstrom": [[8.708, 4.354, 0.0], [-4.354, 8.708, 0.0], [0.0, 0.0, 32.156]], "sites_fractional": [["Si", 0.9912, 0.9964, 0.4025], ["Si", 0.279, 0.0889, 0.4081], ["Si", 0.204, 0.3999, 0.4048], ["Si", 0.4965, 0.4993, 0.405], ["Si", 0.4239, 0.8144, 0.4081], ["Si", 0.7085, 0.9039, 0.4031], ["Si", 0.6339, 0.2215, 0.4079], ["Si", 0.9177, 0.3045, 0.4029], ["Si", 0.7825, 0.5947, 0.4026], ["Si", 0.0649, 0.6783, 0.4071], ["C", 0.2545, 0.2458, 0.374], ["C", 0.351, 0.9505, 0.3739], ["C", 0.4457, 0.6553, 0.3746], ["C", 0.5543, 0.3518, 0.3723], ["C", 0.6513, 0.0593, 0.3741], ["C", 0.7465, 0.7503, 0.3704], ["C", 0.8502, 0.4499, 0.3705], ["C", 0.9531, 0.15, 0.3701], ["C", 0.0482, 0.8399, 0.3738], ["C", 0.1461, 0.5485, 0.3724], ["Si", 0.1034, 0.199, 0.338], ["Si", 0.2003, 0.896, 0.3395], ["Si", 0.2974, 0.6028, 0.3394], ["Si", 0.4032, 0.2977, 0.3393], ["Si", 0.5005, 0.0042, 0.3394], ["Si", 0.5967, 0.7011, 0.3381], ["Si", 0.701, 0.4, 0.3374], ["Si", 0.8008, 0.103, 0.3379], ["Si", 0.8986, 0.7969, 0.3378], ["Si", 0.999, 0.4999, 0.3374], ["C", 0.15, 0.05, 0.3047], ["C", 0.45, 0.15, 0.3047], ["C", 0.35, 0.45, 0.3047], ["C", 0.65, 0.55, 0.3047], ["C", 0.55, 0.85, 0.3047], ["C", 0.85, 0.95, 0.3047], ["C", 0.75, 0.25, 0.3047], ["C", 0.05, 0.35, 0.3047], ["C", 0.95, 0.65, 0.3047], ["C", 0.25, 0.75, 0.3047], ["Si", 0.0, 0.0, 0.2708], ["Si", 0.3, 0.1, 0.2708], ["Si", 0.2, 0.4, 0.2708], ["Si", 0.5, 0.5, 0.2708], ["Si", 0.4, 0.8, 0.2708], ["Si", 0.7, 0.9, 0.2708], ["Si", 0.6, 0.2, 0.2708], ["Si", 0.9, 0.3, 0.2708], ["Si", 0.8, 0.6, 0.2708], ["Si", 0.1, 0.7, 0.2708], ["C", 0.25, 0.25, 0.237], ["C", 0.35, 0.95, 0.237], ["C", 0.45, 0.65, 0.237], ["C", 0.55, 0.35, 0.237], ["C", 0.65, 0.05, 0.237], ["C", 0.75, 0.75, 0.237], ["C", 0.85, 0.45, 0.237], ["C", 0.95, 0.15, 0.237], ["C", 0.05, 0.85, 0.237], ["C", 0.15, 0.55, 0.237], ["Si", 0.1, 0.2, 0.2031], ["Si", 0.2, 0.9, 0.2031], ["Si", 0.3, 0.6, 0.2031], ["Si", 0.4, 0.3, 0.2031], ["Si", 0.5, 1.0, 0.2031], ["Si", 0.6, 0.7, 0.2031], ["Si", 0.7, 0.4, 0.2031], ["Si", 0.8, 0.1, 0.2031], ["Si", 0.9, 0.8, 0.2031], ["Si", 1.0, 0.5, 0.2031], ["C", 0.15, 0.05, 0.1693], ["C", 0.45, 0.15, 0.1693], ["C", 0.35, 0.45, 0.1693], ["C", 0.65, 0.55, 0.1693], ["C", 0.55, 0.85, 0.1693], ["C", 0.85, 0.95, 0.1693], ["C", 0.75, 0.25, 0.1693], ["C", 0.05, 0.35, 0.1693], ["C", 0.95, 0.65, 0.1693], ["C", 0.25, 0.75, 0.1693], ["Si", 0.0, 0.0, 0.1354], ["Si", 0.3, 0.1, 0.1354], ["Si", 0.2, 0.4, 0.1354], ["Si", 0.5, 0.5, 0.1354], ["Si", 0.4, 0.8, 0.1354], ["Si", 0.7, 0.9, 0.1354], ["Si", 0.6, 0.2, 0.1354], ["Si", 0.9, 0.3, 0.1354], ["Si", 0.8, 0.6, 0.1354], ["Si", 0.1, 0.7, 0.1354], ["C", 0.25, 0.25, 0.1016], ["C", 0.35, 0.95, 0.1016], ["C", 0.45, 0.65, 0.1016], ["C", 0.55, 0.35, 0.1016], ["C", 0.65, 0.05, 0.1016], ["C", 0.75, 0.75, 0.1016], ["C", 0.85, 0.45, 0.1016], ["C", 0.95, 0.15, 0.1016], ["C", 0.05, 0.85, 0.1016], ["C", 0.15, 0.55, 0.1016], ["Si", 0.0951, 0.2, 0.0669], ["Si", 0.2002, 0.8995, 0.0668], ["Si", 0.3049, 0.5995, 0.0669], ["Si", 0.4003, 0.2992, 0.0686], ["Si", 0.4992, 0.0003, 0.0683], ["Si", 0.5949, 0.7004, 0.0668], ["Si", 0.6992, 0.4008, 0.0672], ["Si", 0.8047, 0.1001, 0.0669], ["Si", 0.9008, 0.8001, 0.0683], ["Si", 0.9993, 0.5009, 0.0686], ["C", 0.1421, 0.0503, 0.032], ["C", 0.4496, 0.1502, 0.0356], ["C", 0.352, 0.4455, 0.0344], ["C", 0.6423, 0.5506, 0.0324], ["C", 0.5466, 0.8532, 0.0338], ["C", 0.8537, 0.9482, 0.0332], ["C", 0.7558, 0.2506, 0.0329], ["C", 0.0469, 0.3535, 0.0341], ["C", 0.9496, 0.65, 0.0357], ["C", 0.2582, 0.749, 0.0321], ["Si", 0.0054, 0.9661, 0.9972], ["Si", 0.295, 0.1137, 0.0027], ["Si", 0.1999, 0.3999, 0.0019], ["Si", 0.5026, 0.4677, 0.9985], ["Si", 0.3968, 0.8321, 0.997], ["Si", 0.6993, 0.9, 0.0019], ["Si", 0.6042, 0.1876, 0.0026], ["Si", 0.8934, 0.3342, 0.9997], ["Si", 0.7944, 0.614, 0.0024], ["Si", 0.105, 0.6851, 0.003], ["O", 0.061, 0.8208, 0.9773], ["O", 0.7814, 0.1515, 0.9056], ["P", 0.3824, 0.6437, 0.7488], ["O", 0.8588, 0.2913, 0.5582], ["O", 0.5621, 0.6867, 0.6316], ["O", 0.799, 0.5923, 0.6373], ["O", 0.6512, 0.0446, 0.9789], ["O", 0.3297, 0.4084, 0.819], ["Y", 0.2138, 0.5939, 0.8458], ["O", 0.5766, 0.0426, 0.4977], ["O", 0.3187, 0.7465, 0.5934], ["O", 0.8005, 0.7377, 0.8194], ["O", 0.5387, 0.7046, 0.7381], ["O", 0.5193, 0.7585, 0.5412], ["O", 0.3658, 0.1944, 0.7782], ["O", 0.1664, 0.9762, 0.6693], ["O", 0.0815, 0.9721, 0.5664], ["O", 0.1834, 0.2016, 0.833], ["O", 0.1541, 0.4887, 0.6568], ["O", 0.9976, 0.5785, 0.7935], ["O", 0.1489, 0.5428, 0.9782], ["O", 0.709, 0.2373, 0.7612], ["O", 0.8408, 0.4769, 0.9776], ["O", 0.8056, 0.7439, 0.5739], ["P", 0.8948, 0.657, 0.6007], ["O", 0.1174, 0.2297, 0.6755], ["O", 0.9513, 0.3466, 0.6294], ["O", 0.3379, 0.6754, 0.7914], ["O", 0.4314, 0.5342, 0.9579], ["O", 0.9573, 0.4023, 0.703], ["Y", 0.2415, 0.1527, 0.5583], ["O", 0.9485, 0.5317, 0.5752], ["O", 0.4574, 0.4894, 0.7449], ["P", 0.0593, 0.2736, 0.8582], ["O", 0.3381, 0.1445, 0.7024], ["O", 0.8434, 0.0131, 0.6291], ["O", 0.1022, 0.869, 0.491], ["O", 0.13, 0.0423, 0.4262], ["O", 0.5975, 0.4371, 0.6125], ["P", 0.0276, 0.9935, 0.5232], ["O", 0.2997, 0.1485, 0.6256], ["O", 0.1489, 0.3355, 0.7665], ["O", 0.1064, 0.4093, 0.8749], ["O", 0.0585, 0.3529, 0.428], ["O", 0.9818, 0.8324, 0.7699], ["P", 0.6025, 0.554, 0.7336], ["O", 0.0569, 0.7578, 0.8429], ["P", 0.915, 0.149, 0.9252], ["O", 0.3422, 0.6517, 0.8958], ["O", 0.8504, 0.9495, 0.4273], ["O", 0.1508, 0.6588, 0.4521], ["O", 0.626, 0.5192, 0.6867], ["O", 0.9555, 0.0211, 0.9512], ["P", 0.3682, 0.0741, 0.7455], ["O", 0.6833, 0.8601, 0.6737], ["O", 0.9355, 0.2789, 0.8308], ["O", 0.2782, 0.7029, 0.5187], ["O", 0.4029, 0.2284, 0.5155], ["P", 0.9464, 0.7171, 0.8119], ["O", 0.5484, 0.246, 0.4512], ["O", 0.3495, 0.4509, 0.428], ["O", 0.2478, 0.2558, 0.978], ["O", 0.3391, 0.9776, 0.9772], ["O", 0.0072, 0.7256, 0.6244], ["P", 0.254, 0.2958, 0.7981], ["O", 0.3438, 0.9449, 0.5422], ["P", 0.7977, 0.9765, 0.6704], ["O", 0.2866, 0.6627, 0.7135], ["O", 0.9883, 0.0964, 0.7551], ["P", 0.2275, 0.1162, 0.6652], ["P", 0.6435, 0.5489, 0.6383], ["O", 0.7241, 0.5192, 0.7579], ["Y", 0.6844, 0.9182, 0.5471], ["O", 0.5724, 0.8551, 0.4288], ["P", 0.3735, 0.7968, 0.5522], ["P", 0.5503, 0.8447, 0.644], ["Y", 0.915, 0.3772, 0.7691], ["P", 0.0523, 0.3802, 0.667], ["O", 0.423, 0.8616, 0.6683], ["O", 0.4587, 0.7751, 0.9536], ["O", 0.2952, 0.9494, 0.7556], ["O", 0.5593, 0.3244, 0.9774], ["O", 0.9501, 0.2631, 0.9574], ["O", 0.5316, 0.0497, 0.7431], ["O", 0.573, 0.9353, 0.6074], ["O", 0.9169, 0.6412, 0.429], ["O", 0.3662, 0.0873, 0.4514], ["P", 0.4688, 0.6459, 0.9234], ["P", 0.6819, 0.102, 0.7431], ["O", 0.3325, 0.8203, 0.452], ["O", 0.7501, 0.7572, 0.9787], ["P", 0.4758, 0.1478, 0.4827], ["O", 0.8788, 0.9625, 0.5157], ["O", 0.0882, 0.1226, 0.5054], ["Y", 0.2113, 0.7487, 0.6532], ["O", 0.761, 0.9761, 0.7626], ["O", 0.6421, 0.548, 0.4283], ["O", 0.1175, 0.3388, 0.5703], ["O", 0.0424, 0.163, 0.8938], ["P", 0.9241, 0.9611, 0.7509], ["O", 0.7835, 0.258, 0.4287], ["P", 0.2151, 0.7689, 0.48], ["O", 0.727, 0.1013, 0.6953], ["O", 0.6047, 0.6282, 0.9055], ["O", 0.9069, 0.9187, 0.702], ["P", 0.9682, 0.3644, 0.5798]]}, "definitions": "The barrier for holes is the channel's valence edge less the insulator's, and that for electrons is the insulator's conduction edge less the channel's. By our own rule, the glass's valence edge passes over one filled level for every 20 anions, which in oxides usually puts it 0.2 to 0.7 eV under the highest, and with nitrogen can put it further. Its conduction edge passes over up to as many empty levels that are spread over fewer than ten atoms.", "run_times": ["r²SCAN and HSE06 on the channel's crystal in our DFT code (8 atoms): 9 s on 16 vCPUs (AMD EPYC).", "melt, quench and vibrations of the glass with PET-MAD, 6 runs (112 atoms): 2,803 to 3,543 s each on 4 vCPUs (AMD EPYC).", "r²SCAN relaxation of the glass in our DFT code, 6 runs (112 atoms): 217 to 678 s each on 16 vCPUs (AMD EPYC).", "levels of the glass in our DFT code, once with HSE06 and twice with dielectric-dependent PBE0, 6 runs (112 atoms): 293 to 518 s each on 16 vCPUs (AMD EPYC, Intel Xeon).", "melt and quench of the insulator on the channel with PET-MAD, 10 runs (236 atoms): 594 to 3,563 s each on 16 vCPUs (AMD EPYC, Intel Xeon).", "r²SCAN relaxation of the stack in our DFT code, 10 runs (236 atoms): 132 to 321 s each on 16 vCPUs (AMD EPYC)."]}